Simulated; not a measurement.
{"formula": "BaZrF6", "space_group": "Cmme", "property": "Raman spectrum", "method": {"name": "harmonic modes at Γ, from force constants, Born charges and Raman tensors by perturbation theory in r²SCAN, with Placzek's formula for a powder's areas at 532 nm and 300 K, off resonance", "program": "The DFT code, with our own scripts for the modes, their symmetries and their areas", "known_error": "In our tests on 40 insulators, half of 110 measured Raman lines were met within 1.4%, and nine in ten within 7%; the line of largest area was the one that is measured strongest in 8 of 10 crystals (whose spectra we took from memory), and no efficiency was set against a measured one."}, "notes": ["Strongest means of largest area. Widths aren't calculated, and a narrow line may stand taller.", "A mode whose frequency is imaginary or zero has no Raman strength.", "Only a few kinds of bond are examined in naming a mode's motion, so it may also stretch others.", "A negative frequency is an imaginary one.", "The remaining notes are on the crystal's structure and ground state.", "A real form can lie above another if it is made at high pressure or temperature. DFT can also misrank two forms, as r²SCAN puts rutile above anatase, and hcp Co above bcc.", "The gap of a halide in r²SCAN is typically 25 to 35% too narrow, by our tests."], "caution": "Some of these results are doubtful; see the notes after them.", "structure": {"cell": {"a": 7.626, "b": 11.514, "c": 5.464}, "sites": [["Ba", "4g", 0, 0.25, 0.4377], ["Zr", "4a", 0.25, 0, 0], ["F", "8m", 0, 0.0658, 0.1586], ["F", "16o", 0.1924, 0.1265, 0.7518]], "relaxed_in": "r²SCAN", "starting_structure": "a measured one from the Crystallography Open Database"}, "values": {"lines_allowed_by_symmetry": 24, "strongest_line_cm-1": 555, "strongest_line_percent_of_area": 40, "strongest_line_efficiency_1e-9_per_cm_per_sr": 30, "total_efficiency_1e-9_per_cm_per_sr": 75, "lines": [{"frequency_cm-1": -10, "symmetry": "B3g", "area_percent_of_strongest": null, "kinetic_energy_and_motion": "F 95%"}, {"frequency_cm-1": 60, "symmetry": "B1g", "area_percent_of_strongest": "<1", "kinetic_energy_and_motion": "F 97%"}, {"frequency_cm-1": 91, "symmetry": "Ag", "area_percent_of_strongest": 6, "kinetic_energy_and_motion": "Ba 94%"}, {"frequency_cm-1": 95, "symmetry": "B3g", "area_percent_of_strongest": 2, "kinetic_energy_and_motion": "Ba 91%"}, {"frequency_cm-1": 107, "symmetry": "B2g", "area_percent_of_strongest": "<1", "kinetic_energy_and_motion": "Ba 79%, Zr 16%"}, {"frequency_cm-1": 125, "symmetry": "Ag", "area_percent_of_strongest": 6, "kinetic_energy_and_motion": "F 95%"}, {"frequency_cm-1": 151, "symmetry": "B1g", "area_percent_of_strongest": 3, "kinetic_energy_and_motion": "Zr 60%, F 40%"}, {"frequency_cm-1": 155, "symmetry": "B2g", "area_percent_of_strongest": 7, "kinetic_energy_and_motion": "F 84%"}, {"frequency_cm-1": 172, "symmetry": "B2g", "area_percent_of_strongest": "<1", "kinetic_energy_and_motion": "F 73%, Zr 15%"}, {"frequency_cm-1": 177, "symmetry": "B1g", "area_percent_of_strongest": 15, "kinetic_energy_and_motion": "F 93%"}, {"frequency_cm-1": 193, "symmetry": "B3g", "area_percent_of_strongest": 2, "kinetic_energy_and_motion": "F 96%"}, {"frequency_cm-1": 215, "symmetry": "B3g", "area_percent_of_strongest": "<1", "kinetic_energy_and_motion": "F 69%, Zr 29%"}, {"frequency_cm-1": 219, "symmetry": "B2g", "area_percent_of_strongest": 2, "kinetic_energy_and_motion": "F 69%, Zr 25%"}, {"frequency_cm-1": 241, "symmetry": "Ag", "area_percent_of_strongest": 8, "kinetic_energy_and_motion": "F 100%"}, {"frequency_cm-1": 276, "symmetry": "Ag", "area_percent_of_strongest": 18, "kinetic_energy_and_motion": "F 100%"}, {"frequency_cm-1": 307, "symmetry": "B3g", "area_percent_of_strongest": 4, "kinetic_energy_and_motion": "Zr 49%, F 48%"}, {"frequency_cm-1": 358, "symmetry": "B1g", "area_percent_of_strongest": 20, "kinetic_energy_and_motion": "F 88%; stretches Zr–F"}, {"frequency_cm-1": 379, "symmetry": "B2g", "area_percent_of_strongest": 17, "kinetic_energy_and_motion": "F 96%; stretches Zr–F"}, {"frequency_cm-1": 425, "symmetry": "B1g", "area_percent_of_strongest": 4, "kinetic_energy_and_motion": "F 82%, Zr 18%; stretches Zr–F"}, {"frequency_cm-1": 433, "symmetry": "B3g", "area_percent_of_strongest": 6, "kinetic_energy_and_motion": "F 89%; stretches Zr–F"}, {"frequency_cm-1": 476, "symmetry": "B2g", "area_percent_of_strongest": 3, "kinetic_energy_and_motion": "F 74%, Zr 26%; stretches Zr–F"}, {"frequency_cm-1": 484, "symmetry": "B3g", "area_percent_of_strongest": 4, "kinetic_energy_and_motion": "F 97%; stretches Zr–F"}, {"frequency_cm-1": 484, "symmetry": "Ag", "area_percent_of_strongest": 23, "kinetic_energy_and_motion": "F 100%"}, {"frequency_cm-1": 555, "symmetry": "Ag", "area_percent_of_strongest": 100, "kinetic_energy_and_motion": "F 100%; stretches Zr–F"}], "optical_modes_by_where_symmetry_allows_them": {"Raman": "6Ag + 5B1g + 6B2g + 7B3g", "infrared": "6B1u + 6B2u + 5B3u", "neither Raman nor infrared": "4Au"}, "mean_electronic_permittivity": 2.45}, "ground_state": {"method": "r²SCAN", "program": "dft", "energy_above_hull_meV_per_atom": 9, "magnetic_order": "none"}, "notes_on_the_results": {"notes": ["In the vibration at 555 cm⁻¹, with the largest move of an atom taken as 0.1 Å, the first-order changes of length include +0.04 to +0.10 Å for Zr–F (2.04 to 2.23 Å long, and changing most at 2.04) and −0.09 to −0.04 Å for Ba–F (2.61 to 2.93 Å long, and changing most at 2.67).", "For the three strongest lines, the sites with at least 15% of the kinetic energy are: F2 (79%) and F1 (21%) in the Ag line at 555 cm⁻¹; F1 (74%) and F2 (25%) in the Ag line at 484 cm⁻¹; F1 (62%) and F2 (26%) in the B1g line at 358 cm⁻¹. An element's sites are numbered in the structure's order.", "The lowest frequency is too near zero to tell whether the crystal would distort, since for such a vibration a real one under 29 cm⁻¹ can't be told from an imaginary one.", "Its harmonic spectrum, by frozen waves, leaves it unsettled whether any mode is imaginary. The lowest came out at 10i cm⁻¹ at Γ.", "The remaining notes are on the crystal's structure and ground state.", "The crystal lies 9 meV per atom above another structure of this formula, a measured one (COD 2106543) in space group P2_1/c."]}, "run_times": {"this_property": ["r²SCAN DFPT Γ-point phonons, permittivity and Born charges with their ground state (16 atoms, 48 k-points, further k-points of its own for the field's response): 29 s on 16 vCPUs (AMD EPYC).", "r²SCAN DFPT Raman tensors and χ⁽²⁾ with their ground state (16 atoms, 3×3×3 k-mesh, 36-point k-mesh for the density and further k-points of its own for the field's response): 20 s on 16 vCPUs (AMD EPYC).", "Together these used 13 vCPU-minutes."]}}